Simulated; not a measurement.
{"formula": "FeIF3", "space_group": "P2_1/c", "property": "effective masses", "method": {"name": "r²SCAN+U without spin–orbit coupling or phonons, as the bare bands' conductivity masses, averaged over each edge's carriers at 300 K", "program": "The DFT code and BoltzTraP2 26.3.1"}, "notes": ["A carrier's mass is the harmonic mean over directions.", "The distance to the next band is the least at one k-point, among the states within 0.1 eV of the edge.", "Spin–orbit coupling on its heavy atoms can change the masses markedly.", "The moments are held in their order, which a real crystal may have lost at 300 K. Another order, even of nearly the same energy, can halve or double a heavy mass.", "Values are capped at 50 mₑ. A heavier mass is only rough, and the interpolation's noise can make it far too light.", "These masses can depend strongly on the U, and with the same U two codes differed by a quarter in one of our tests. Real carriers in such a crystal may hop as small polarons, which are left out.", "Coordinates of k are in the reciprocal axes of the conventional cell.", "The remaining notes are on the crystal's structure and ground state.", "In our tests on five chlorides and bromides, the gap in r²SCAN with a U was up to 1.5 eV too narrow. We have tested no fluoride, whose gap may be several eV too narrow.", "r²SCAN+U can choose the wrong magnetic order, or give one to a crystal that really has none."], "caution": "Some of these results are doubtful; see the notes after them.", "structure": {"cell": {"a": 8.414, "b": 5.697, "c": 11.135, "beta": 126.17}, "sites": [["Fe", "4e", 0.0319, 0.0118, 0.1504], ["I", "4e", 0.4286, 0.0181, 0.0811], ["F", "4e", 0.0085, 0.7141, 0.508], ["F", "4e", 0.0117, 0.7337, 0.7591], ["F", "4e", 0.297, 0.029, 0.2611]], "relaxed_in": "r²SCAN+U (U = 2.5 eV on Fe)", "starting_structure": "a calculated one from the Alexandria database"}, "values": {"electron_mass_mₑ": 27, "electron_masses_by_direction_mₑ": {"at 3° from a": 11, "along b": "over 50", "at 3° from the normal to the ab plane": "over 50"}, "electron_density_of_states_mass_mₑ": 14, "effective_density_of_conduction_states_at_300_K_per_cm3": 1.4e+21, "conduction_bottom_at": "zone-boundary point k = (0.5, 0, 0)", "distance_to_the_next_conduction_band_of_its_spin_eV": 0.0, "hole_mass_mₑ": 2.4, "hole_masses_by_direction_mₑ": {"at 5° from c": 1.4, "along b": 2.3, "at 5° from the normal to the bc plane": 8.1}, "hole_density_of_states_mass_mₑ": 2.5, "effective_density_of_valence_states_at_300_K_per_cm3": 1e+20, "valence_top_at": "Γ", "distance_to_the_next_valence_band_of_its_spin_eV": 0.22}, "ground_state": {"method": "r²SCAN+U", "program": "dft", "energy_above_hull_meV_per_atom": 173, "magnetic_order": "antiferromagnetic"}, "notes_on_the_results": {"notes": ["Electrons, whose edge lies at the zone-boundary point k = (0.5, 0, 0): 11.1 mₑ at 3° from a, 86 along b and 110 at 3° from the normal to the ab plane, with a harmonic mean of 27.2. Their density-of-states mass, with all bands and valleys, is 14.5 mₑ. At the edge's own wavevector, the next band of its spin lies 0.04 eV higher. Among the states within 0.1 eV of the edge, that vertical distance falls to zero."], "on_the_method": {"known_error": "We have no test on magnets or on bands as narrow as its electrons', whose masses depend strongly on the functional and the U, and whose real carriers often hop as small polarons."}}, "run_times": {"this_property": ["r²SCAN+U single point with band energies, 6 runs (20 atoms, 100 k-points, spin-polarised): from 34 s (bands at 5 k-points) to 3.9 min (bands at 320 k-points) on 16 vCPUs (Intel Xeon), summing to 14 min.", "BoltzTraP2, band interpolation and Boltzmann transport (20 atoms, 16 bands, 507 irreducible k-points): 22 s on 4 vCPUs (AMD EPYC).", "Together these used 3.6 vCPU-hours."]}}